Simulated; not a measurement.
{"formula": "GdMnO3", "space_group": "Pnma", "property": "sound speeds, the Debye temperature, and rough estimates of the thermal conductivity", "method": {"name": "Christoffel's equation for sound, starting from the crystal as relaxed in r²SCAN+rVV10", "program": "dft", "run_in": "r²SCAN+rVV10", "by_quantity": ["Debye temperature, longitudinal speed of sound, transverse speed of sound: r²SCAN+rVV10, from the elastic constants"], "in_general": "The elastic constants, from strained cells in the ground state's own method, give the speeds and the Debye temperature. Cahill's model gives the conductivity of a glass, and Slack's formula a rough one for the crystal, with no scattering calculated and the anharmonicity guessed from Poisson's ratio. In our test on 51 measured crystals, with r²SCAN's elastic constants, Slack's was typically off by a factor of 2.6, either way. The ground state's own program gives the stresses. Our own scripts fit the elastic constants to them, and apply the published formulas.", "caveats": ["The ground state's runs didn't search the filling of the open d or f shell, so a state of lower energy, perhaps with a gap, may have been missed."]}, "values": {"longitudinal_sound_speed_of_a_polycrystal_in_km/s": 5.74, "shear_sound_speed_of_a_polycrystal_in_km/s": 2.95, "Debye_mean_of_the_sound_speeds_in_km/s": 3.27, "highest_sound_speed_in_any_direction_in_km/s": 6.5, "lowest_sound_speed_in_any_direction_in_km/s": 1.88, "acoustic_impedance_of_a_polycrystal_in_MRayl": 43.3, "Debye_temperature_from_the_elastic_constants_in_K": 432, "least_lattice_thermal_conductivity_at_300_K_by_Cahill's_model_in_W/(m_K)": 1.09, "lattice_thermal_conductivity_at_300_K_by_Slack's_formula_in_W/(m_K)": null}, "structure": {"cell": {"a": 5.793, "b": 7.446, "c": 5.311}, "sites": [["Gd", "4c", 0.0774, 0.25, 0.4831], ["Mn", "4a", 0, 0, 0], ["O", "4c", 0.4692, 0.25, 0.6032], ["O", "8d", 0.1794, 0.5503, 0.7059]], "relaxed_in": "r²SCAN+rVV10", "starting_structure": "a measured one from the Crystallography Open Database"}, "notes_on_the_results": {"notes": ["Sound, from the elastic constants by the DFT code's r²SCAN+rVV10: in a polycrystal 5.74 km/s lengthwise and 2.95 in shear, from a bulk modulus of 161 GPa, a shear modulus of 65.7 GPa and a density of 7.54 g/cm³. Its acoustic impedance is 43.3 MRayl.", "The three waves' speeds in km/s are 4.65, 3.61 and 3.28 along a; 6.36, 3.61 and 3.32 along b; 5.96, 3.32 and 3.28 along c. Over all directions they range from 1.88 to 6.50.", "Debye temperature: 432 K, from a mean speed of 3.27 km/s, which is over the single crystal's directions and weights the slowest waves most.", "Cahill's model gives 1.09 W/(m K) at 300 K for the conductivity that its lattice would have as a glass, which is roughly the least that it could have.", "In r²SCAN+rVV10 it is a metal, whose electrons carry and scatter heat, so Slack's estimate is left out."]}, "run_times": {"this_calculation": ["r²SCAN+rVV10 relaxation in a fixed cell for the elastic constants, 7 runs (20 atoms, 968 k-points, spin-polarised): from 9.5 min to 19 min (both of those: 6 steps) on 16 vCPUs, summing to 1.7 h."]}}